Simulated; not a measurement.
{"formula": "Zn2P2S6", "space_group": "C2/m", "property": "the gap in a hybrid whose share of exact exchange follows the crystal's screening", "method": {"name": "a dielectric-dependent hybrid, starting from the crystal as relaxed in r²SCAN+rVV10", "program": "dft", "run_in": "DD-r²SCANH with spin–orbit coupling", "in_general": "DD-r²SCANH is r²SCAN with a share 1/ε∞ of exact exchange at every range. Elements beyond Ni bring spin–orbit coupling, except beside some lanthanides. Zero-point motion, narrowing wide gaps by up to 1 eV, is omitted. Allowing for both, over 39 solids (Riemelmoser et al., 2026, Nat. Commun. 17, 8323) its mean error was 0.1 eV for gaps under 4.5 eV and 0.4 above. HSE06 rivals it only below 2 eV. The DFT code gives the permittivity and the levels, and our own scripts find the band edges among them.", "caveats": ["This hybrid has no fitted number, but its authors chose r²SCAN as its base by agreement with measured band gaps, and this crystal may have been among those compared."]}, "caution": "Some of these results are doubtful; see the notes after them.", "structure": {"cell": {"a": 5.946, "b": 10.297, "c": 6.758, "beta": 106.93}, "sites": [["Zn", "4g", 0, 0.1674, 0], ["P", "4i", 0.4434, 0, 0.8303], ["S", "4i", 0.2505, 0, 0.2462], ["S", "8j", 0.2474, 0.3345, 0.2474]], "relaxed_in": "r²SCAN+rVV10", "starting_structure": "a calculated one from the Materials Project"}, "values": {"band_gap_by_DD-r²SCANH_in_eV": 3.63, "excess_of_the_least_direct_gap_over_the_band_gap_by_DD-r²SCANH_in_eV": 0.32, "electronic_permittivity_by_r²SCAN": 6.04}, "notes_on_the_results": {"notes": ["The DFT code calculated the crystal as relaxed in r²SCAN+rVV10, with no atom moved, in the dielectric-dependent hybrid DD-r²SCANH, which here is r²SCAN with 16.6% exact exchange at every range.", "That share is the inverse of the electronic permittivity, which by perturbation theory in r²SCAN is 6.04, the mean of the principal values 4.30, 6.91 and 6.92. One share is a rough description of screening that differs so much by direction.", "Band gap in DD-r²SCANH, with spin–orbit coupling: 3.63 eV, indirect, from a point near k = (0.33, 1, −0.4) to Γ. The least direct gap is 3.95 eV, at a point near k = (0.27, 1, −0.32). Without the coupling the band gap is the same. Here k is in the reciprocal axes of the conventional cell."]}, "run_times": {"this_calculation": ["r²SCAN DFPT permittivity and Born charges with their ground state (10 atoms, 84 k-points, further k-points of its own for the field's response): 21 s on 16 vCPUs (AMD EPYC).", "r²SCAN-based global hybrid single point with band energies (10 atoms, 48 k-points, bands at 8 k-points): 62 s on 16 vCPUs (AMD EPYC).", "r²SCAN+SOC single point with band energies (10 atoms, 32 k-points, with a search for the band edges over many further k-points): 14 s on 16 vCPUs (Intel Xeon).", "r²SCAN-based global hybrid+SOC single point with band energies (10 atoms, 48 k-points, bands at 2 k-points): 2.8 min on 16 vCPUs (AMD EPYC).", "Together these used 71 vCPU-minutes."]}}